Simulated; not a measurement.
{"defect": "one of the stack's own Si–Si bonds", "passivant": "O", "place": "0.7 Å into the Si₀.₂₅Ge₀.₇₅ from interface 2, relaxed Si₀.₂₅Ge₀.₇₅(001) under SiO₂", "stack": "SiO₂ on relaxed Si₀.₂₅Ge₀.₇₅(001)", "series": ["the passivants of one bond (at Si2–Si7, one of the stack's own Si–Si bonds) in a stack of SiO₂ on relaxed Si₀.₂₅Ge₀.₇₅(001), by the passivant"], "model": "The clean cell has 212 atoms and is 11.2 × 11.2 Å in the plane. It repeats 18 Å of Si₀.₂₅Ge₀.₇₅ and 12 Å of amorphous SiO₂, with no vacuum. In the plane the Si₀.₂₅Ge₀.₇₅ has r²SCAN's lattice constant (a = 5.611 Å). The alloy is ordered, but its atoms that bond to the film's anions are all Si, and those that bear H are Ge. Its band edges are those of a 16-atom cell of another order, which in r²SCAN lay within 0.06 eV (about 10% of the gap) of the mean of six random 64-atom ones. The film is one small, fully bonded network of about 2.2 g/cm³, which stands in for the glass. The channel's atoms with one, two and three bonds to O number 5, 2 and 1 at interface 1, and 4, 3 and 2 at interface 2. The cell has the bonds of a model of SiO₂ on relaxed Si₀.₅Ge₀.₅(001). That is one of 48 networks that were annealed by switching bonds under a model of springs, with four H atoms on chosen sorts of site. The learned potential PET-MAD relaxed the lowest, and r²SCAN chose among eight for a low energy, a clean gap, a small field in the channel and a usual density. The cell was aged until 47 anneals and pushes with PET-MAD proposed nothing that r²SCAN put 0.01 eV lower. r²SCAN then relaxed its atoms and its period. A real interface has many local structures, and this is only one. The alloy's order has two planes of pure Ge and two of half Ge in turn, which a trend with depth will follow.", "method": "Plane-wave PAW DFT in our DFT code, with waves that fade out about a cutoff of 510 eV and end at 561, the one k-point (¼, ¼, ¼) and 0.01 eV of Gaussian smearing. The meta-GGA r²SCAN and the screened hybrid HSE06 each relaxed all the atoms, at a fixed lattice. The learned potential PET-MAD, which knows no charge, relaxed 44 starts of the bare defect and 44 with the passivant, and proposed their forms. Rough neutral single points, and then the relaxed states' orbitals, suggested which charges could be stable with the Fermi level between about -1.6 and 2.5 eV on HSE06's scale below. No charge past ±4 was tried, nor past ±2 in a cell that differs from the clean one only by an O atom or an added H. r²SCAN relaxed the likeliest forms, and any that were built by rule, with the charge +2, +1, 0, −1 or −2 when bare and +2, +1, 0, −1 or −2 with the passivant. In each charge that the bare defect or the passivated one held, it also relaxed any new form among the lowest two that another learned potential found from those forms and 32 or more distortions. For the bare and the passivated defect that search had two rounds, whose starts and forms are counted together, repeats included. The second had more and other distortions, and handed up to twice as many forms to r²SCAN. HSE06 relaxed the lowest of them, and further starts. Each charge's lowest state was then solved again with a free spin and a search for lower electronic states. A charge counts only if it stays at the defect, and its periodic images are removed by this study's own solution of Komsa and Pasquarello's model for layered dielectrics. The single points are only of the charges that HSE06 holds. So small a cell can't show a shallow level. A layer's band edges are calculated apart, in the same functional on a k-mesh, and lined up by the potential at its inner atoms. They are the bulk material's, and lack a thin layer's confinement, though a monolayer's are those of the lone sheet. A crystal's have r²SCAN's shift from spin–orbit coupling, which nothing else has, and a glass's lie in the tails of its bands. No energy has vibrations or temperature.", "known_errors": "Against 10 measured activation energies of H₂'s reaction with dangling bonds and of the H's loss, with zero-point terms, HSE06 was 0.35 eV off on average (16% of their size). That missed our marks, but beat predicting no change between like cases. The others' mean misses were: HISS 0.36 eV (17%), r²SCAN 0.39 eV (18%). At the Si and Ge of a channel, its barriers counted from H₂ in the gas were on average 0.33 eV too low (21%), and its energies to free an H atom 0.48 eV too high (18%). Some of the measured barriers count from H₂ dissolved in the oxide, which could move that first error by 0.1 eV (6%) either way. Those are all in Si, SiGe, SiC or SiO₂, and no other material's, passivant's or step's energy was checked. r²SCAN's anharmonic X–H stretches were on average 2.6% from 12 measured ones, some of them on free surfaces. That failed our check, as it did no better between like cases than predicting no change. Against 10 measured levels of dangling bonds at Si and SiC under SiO₂, HSE06 was 0.58 eV off on average (28% of the gap). That failed our check, as it did no better between like cases than predicting no change. On Si its +1/0 levels were on average 0.31 eV too low (28%), and its 0/−1 levels 0.13 eV too high (12%). On SiC those of a C adatom over a second-layer C, which may not be the measured centre, were 2.01 eV too high (62%). Against 46 measured levels of main-group defects in bulk crystals, placed in the middle of such stacks' channels, HSE06 gave a value for 43, and was 0.13 eV off on average (7% of the gap). That missed our marks, but beat predicting no change between like cases. Against 24 measured levels of transition metals placed likewise, HSE06 was 0.18 eV off on average (13% of the gap). That passed our check. Against 9 measured levels in insulators, which are less surely assigned, HSE06 gave a value for 7, and was 0.54 eV off on average (8% of the insulator's calculated gap), mostly too low. That missed our marks, but beat predicting no change between like cases. Against 36 measured valence offsets at insulators, HSE06 was 0.73 eV off on average (36% of their size), mostly too low. That missed our marks, but beat predicting no change between like cases. HSE06's isotropic hyperfine couplings were a median of 22% from 9 measured ones. That missed our marks, but beat predicting no change between like cases. This stack's HSE06 barrier for electrons from Si₀.₂₅Ge₀.₇₅ into amorphous SiO₂, as a mean over its interfaces, is 0.81 eV (26%) under one laboratory's measurement. A 4×4 k-mesh moved r²SCAN's formation energies of seven defects by up to 0.03 eV (about 1%) in a stack on Si that is 12 Å wide, and a Si vacancy's by 0.18 eV (about 5%) in one of 11 Å. The search for forms had one round unless the method says two, and it can miss a lower one, above all in a glass. After one round, a harder search put some charge over 0.1 eV lower in r²SCAN in 18 of 70 random defects, by 0.55 eV on average (19% of those formation energies) and up to 1.3. After two, a third round did so in 8 of 50 others, by 0.47 eV on average (23% of those formation energies) and up to 1.0. A state with fewer than two unpaired electrons had our DFT code's light search for lower electronic states, and its standard one lowered none of 180 such states. In 139 defects, VASP's r²SCAN levels on the same structures differed by 0.02 eV on average (0.8% of the first layer's HSE06 gap). In 73 cases drawn at random, a wider search from another seed found a passivated form over 0.1 eV lower in r²SCAN for 21, by up to 3.44 eV (74% of its binding energy). In 69 cases, VASP's r²SCAN binding energy on the same structures differed by 0.03 eV on average (0.5%).", "notes": ["Bare: Other charges were tried only in r²SCAN, which gave none that HSE06 took up. This cell can't show a shallow level.", "With the passivant: In HSE06's charge −1 and −2 the defect's rebonding has left Ge23 short of a bond, about 4 Å away and 3.2 Å into the Si₀.₂₅Ge₀.₇₅ from interface 2, relaxed Si₀.₂₅Ge₀.₇₅(001) under SiO₂. A carrier on such an atom counts as staying at the defect, but the place given and the model of the images don't follow it there. ", "With the passivant: At a level outside the gap of Si₀.₂₅Ge₀.₇₅, one of the two charges would in time give its carrier to those bands. It stays at the defect here, since this thin cell's gap is wider or its own atoms hold it."], "conventions": "Edges, levels and orbitals count from each functional's own valence edge of Si₀.₂₅Ge₀.₇₅, where that layer comes nearest to the bare defect. A built-in field makes that edge vary with depth, which moves any energy that changes the charge. A binding energy is what it takes to remove the passivant, and a reaction energy is negative where passivation gives energy off. An energy at an edge or at mid-gap has the Fermi level there in Si₀.₂₅Ge₀.₇₅, and each defect in its lowest held charge. Atoms keep their numbers in the clean stack, added ones follow those, and z runs across the layers. Each near atom is at its periodic image nearest the defect, so a bond may cross the cell's edge. An IAO charge is an atom's charge in our DFT code's intrinsic atomic orbitals.", "band_edges_eV": {"HSE06": {"Si₀.₂₅Ge₀.₇₅": {"valence": 0.0, "conduction": 0.83}, "amorphous SiO₂": {"valence": -4.38, "conduction": 3.09}}, "HISS": {"Si₀.₂₅Ge₀.₇₅": {"valence": 0.0, "conduction": 1.11}, "amorphous SiO₂": {"valence": -4.92, "conduction": 3.62}}, "TASK": {"Si₀.₂₅Ge₀.₇₅": {"valence": 0.0, "conduction": 0.82}, "amorphous SiO₂": {"valence": -4.14, "conduction": 4.36}}, "r²SCAN": {"Si₀.₂₅Ge₀.₇₅": {"valence": 0.0, "conduction": 0.48}, "amorphous SiO₂": {"valence": -3.74, "conduction": 2.62}}, "G₀W₀ from HSE06, in the bulk crystal, on HSE06's scale, with no like correction to the defect's levels": {"known_error": "G₀W₀'s edges aren't shown to be better than the hybrids'. It has no vertex terms or vibrations, its gap of Si is 1.41 eV, or 26% over the 1.12 measured at room temperature, and a start from r²SCAN made seven crystals' gaps 6 to 15% narrower.", "Si₀.₂₅Ge₀.₇₅": {"valence": -0.53, "conduction": 0.48}}}, "binding_energy_eV": {"against a free O atom": {"with both in charge 0": {"HSE06": 6.8, "HISS": 7.0, "r²SCAN": 7.11}, "at the valence edge": {"HSE06": 6.8, "HISS": 7.0, "r²SCAN": 7.11}, "at mid-gap": {"HSE06": 6.8, "HISS": 7.0, "r²SCAN": 7.11}, "at the conduction edge": {"HSE06": 6.8, "HISS": 7.0, "r²SCAN": 7.11}}}, "reaction_energy_at_mid-gap_eV": {"exchanging atoms with O₂ molecules": {"HSE06": -4.08, "HISS": -4.47, "r²SCAN": -4.28}, "from H₂O, giving off H₂": {"HSE06": -1.47, "HISS": -1.71, "r²SCAN": -1.8}}, "effect on the gap of Si₀.₂₅Ge₀.₇₅": {"bare, it is neutral across the gap; with the passivant, it is neutral across the gap": ["HSE06", "HISS", "TASK", "r²SCAN"]}, "lowest_held_charges_as_the_Fermi_level_rises_through_that_gap": {"bare": {"HSE06": ["0"], "HISS": ["0"], "TASK": ["0"], "r²SCAN": ["0"]}, "passivated": {"HSE06": ["0"], "HISS": ["0"], "TASK": ["0"], "r²SCAN": ["0"]}}, "charge_transition_levels_eV": {"bare": "No deep level was found.", "passivated": {"0/−1, which are never the lowest together in HSE06": {"HSE06": 2.57, "HISS": 2.97, "TASK": 2.61, "r²SCAN": 2.22}, "0/−2": {"HSE06": 1.71, "HISS": 2.1, "TASK": 1.75, "r²SCAN": 1.42}, "−1/−2, which are never the lowest together in HSE06": {"HSE06": 0.85, "HISS": 1.22, "TASK": 0.89, "r²SCAN": 0.62}}}, "agreement_of_the_functionals": {"spread_of_the_binding_energy_at_mid-gap": "0.31 eV, or 5% of HSE06's binding energy", "all_give_the_reaction_with_the_elements_one_sign": true}, "bare_at_mid-gap_in_HSE06": [{"charge": "0", "net_spin_moment_mu_B": 0, "atoms": [{"atom": "Si2", "bonds_angstrom": {"O168": 1.655, "Ge13": 2.406, "Ge12": 2.426, "Si7": 2.442}, "bond_angles_degrees": [102.5, 109.6, 109.8, 109.8, 111.5, 113.0], "iao_charge": 0.57, "iao_charge_in_the_clean_stack": 0.57}, {"atom": "Si7", "bonds_angstrom": {"O180": 1.681, "Si15": 2.359, "Ge16": 2.366, "Si2": 2.442}, "bond_angles_degrees": [100.2, 104.7, 106.1, 107.3, 111.5, 126.6], "iao_charge": 0.5, "iao_charge_in_the_clean_stack": 0.5}], "distances_across_the_defect_angstrom": {"Si2–Si7": 2.44}, "largest_move_of_a_host_atom_angstrom": {"within 5 Å": 0.0, "beyond": 0.01}, "included_correction_for_periodic_images_eV": 0.0}], "passivated_in_HSE06": [{"charge": "0", "net_spin_moment_mu_B": 0, "atoms": [{"atom": "O213", "bonds_angstrom": {"Si2": 1.622, "Si7": 1.627}, "bond_angles_degrees": [165.3], "iao_charge": -0.92}, {"atom": "Si2", "bonds_angstrom": {"O213": 1.622, "O168": 1.64, "Ge13": 2.391, "Ge12": 2.404}, "bond_angles_degrees": [100.2, 102.1, 103.3, 113.4, 115.2, 119.0], "iao_charge": 1.08, "iao_charge_in_the_clean_stack": 0.57}, {"atom": "Si7", "bonds_angstrom": {"O213": 1.627, "O180": 1.661, "Ge16": 2.335, "Si15": 2.354}, "bond_angles_degrees": [95.2, 101.9, 105.3, 107.9, 111.5, 133.4], "iao_charge": 1.04, "iao_charge_in_the_clean_stack": 0.5}], "distances_across_the_defect_angstrom": {"Si2–Si7": 3.22}, "new_bonds_angstrom": {"Si2–O213": 1.62, "Si7–O213": 1.63}, "broken_bonds_angstrom": {"Si2–Si7": 3.22}, "largest_move_of_a_host_atom_angstrom": {"within 5 Å": 0.41, "beyond": 0.11}, "included_correction_for_periodic_images_eV": 0.0, "near_atoms_angstrom": {"O213": [-0.07, 0.09, -0.08], "Si2": [-1.21, -1.06, 0.02], "Si7": [1.28, 0.98, 0.07], "O180": [2.01, 0.75, -1.41], "O168": [-1.48, -1.46, -1.55], "Si15": [0.22, 2.82, 1.08], "Ge13": [-0.09, -2.77, 1.26], "O161": [0.95, -1.35, -2.66], "Si138": [-0.63, -1.09, -2.89], "Ge12": [-2.92, 0.13, 1.22], "Si126": [2.31, -0.74, -2.05], "Ge16": [2.7, 0.11, 1.7], "Ge20": [-1.41, 1.6, 2.55], "Ge21": [1.27, -1.43, 2.86], "O157": [2.87, -1.71, -0.87], "O194": [-0.9, 0.45, -3.3], "O111": [-0.36, 3.67, -0.19], "Si6": [3.96, -1.15, 0.24], "Ge3": [-4.07, 1.77, -0.18], "O163": [4.9, -0.1, -0.58], "O208": [-4.23, -3.42, -1.2]}}, {"charge": "−1", "net_spin_moment_mu_B": 1, "atoms": [{"atom": "O213", "bonds_angstrom": {"Si2": 1.644, "Si15": 1.691}, "bond_angles_degrees": [145.5], "iao_charge": -0.9}, {"atom": "Si2", "bonds_angstrom": {"O213": 1.644, "O168": 1.645, "Ge12": 2.378, "Ge13": 2.476}, "bond_angles_degrees": [93.5, 102.9, 104.7, 112.2, 120.0, 124.0], "iao_charge": 1.07, "iao_charge_in_the_clean_stack": 0.57}, {"atom": "Si7", "bonds_angstrom": {"O180": 1.668, "Si15": 2.317, "Ge16": 2.338}, "bond_angles_degrees": [104.1, 109.2, 110.3], "iao_charge": 0.51, "iao_charge_in_the_clean_stack": 0.5}, {"atom": "Si15", "bonds_angstrom": {"O111": 1.644, "O213": 1.691, "Si7": 2.317, "Ge20": 2.488}, "bond_angles_degrees": [86.2, 91.9, 107.4, 108.6, 118.9, 131.4], "iao_charge": 0.97, "iao_charge_in_the_clean_stack": 0.6}, {"atom": "Ge23", "bonds_angstrom": {"Si32": 2.425, "Ge14": 2.449, "Ge29": 2.51}, "bond_angles_degrees": [94.7, 101.9, 102.1], "iao_charge": -0.24, "iao_charge_in_the_clean_stack": -0.1}], "distances_across_the_defect_angstrom": {"Si2–Si7": 4.1}, "new_bonds_angstrom": {"Si2–O213": 1.64, "Si15–O213": 1.69}, "broken_bonds_angstrom": {"Si2–Si7": 4.1, "Si15–Ge23": 3.05}, "largest_move_of_a_host_atom_angstrom": {"within 5 Å": 1.36, "beyond": 0.13}, "hirshfeld_spins": {"Si7": 0.52, "Si15": 0.08}, "hyperfine_couplings_MHz": [{"atom": "Si7", "isotope": "Si-29", "isotropic": -483.7, "principal_values": [-607.1, -424.4, -419.7]}, {"atom": "Si15", "isotope": "Si-29", "isotropic": -117.1, "principal_values": [-136.4, -108.6, -106.4]}, {"atom": "O180", "isotope": "O-17", "isotropic": -37.5, "principal_values": [-51.8, -30.6, -30.1]}, {"atom": "O213", "isotope": "O-17", "isotropic": -22.0, "principal_values": [-31.8, -17.5, -16.8]}], "localised_orbitals": [{"eV": -0.3, "spin": "up", "filling": 1.0, "share_on_the_near_atoms": 0.68, "largest_shares": {"Si7": 0.36, "Si15": 0.07}}], "included_correction_for_periodic_images_eV": 0.01}, {"charge": "−2", "net_spin_moment_mu_B": 0, "atoms": [{"atom": "O213", "bonds_angstrom": {"Si2": 1.635, "Si15": 1.684}, "bond_angles_degrees": [145.1], "iao_charge": -0.9}, {"atom": "Si2", "bonds_angstrom": {"O213": 1.635, "O168": 1.652, "Ge12": 2.381, "Ge13": 2.481}, "bond_angles_degrees": [93.7, 101.9, 104.8, 111.8, 120.5, 124.8], "iao_charge": 1.06, "iao_charge_in_the_clean_stack": 0.57}, {"atom": "Si7", "bonds_angstrom": {"O180": 1.729, "Si15": 2.342, "Ge16": 2.382}, "bond_angles_degrees": [91.9, 100.8, 102.1], "iao_charge": 0.22, "iao_charge_in_the_clean_stack": 0.5}, {"atom": "Si15", "bonds_angstrom": {"O111": 1.666, "O213": 1.684, "Si7": 2.342, "Ge20": 2.525}, "bond_angles_degrees": [91.6, 97.1, 106.4, 107.2, 111.4, 136.6], "iao_charge": 0.94, "iao_charge_in_the_clean_stack": 0.6}, {"atom": "Ge23", "bonds_angstrom": {"Si32": 2.425, "Ge14": 2.45, "Ge29": 2.509}, "bond_angles_degrees": [94.6, 101.6, 102.3], "iao_charge": -0.22, "iao_charge_in_the_clean_stack": -0.1}], "distances_across_the_defect_angstrom": {"Si2–Si7": 4.4}, "new_bonds_angstrom": {"Si2–O213": 1.64, "Si15–O213": 1.68}, "broken_bonds_angstrom": {"Si2–Si7": 4.4, "Si15–Ge23": 3.1}, "largest_move_of_a_host_atom_angstrom": {"within 5 Å": 1.66, "beyond": 0.14}, "localised_orbitals": [{"eV": 0.45, "spin": "both", "filling": 1.0, "share_on_the_near_atoms": 0.74, "largest_shares": {"Si7": 0.38, "Si15": 0.09}}], "included_correction_for_periodic_images_eV": 0.07}], "higher_forms_with_the_passivant": {"charge 0": {"r²SCAN": [{"eV_higher": 0.21, "net_spin_moment_mu_B": 0, "new_bonds_angstrom": {"Si7–O213": 1.62, "Si15–O213": 1.64}, "broken_bonds_angstrom": {"Si7–Si15": 2.95}}, {"eV_higher": 0.56, "net_spin_moment_mu_B": 0, "new_bonds_angstrom": {"Si2–O213": 1.65, "Si7–Ge20": 2.47, "Si7–Ge23": 2.41, "Si15–O180": 1.67, "Si15–O213": 1.64}, "broken_bonds_angstrom": {"Si2–Si7": 4.03, "Si7–O180": 3.52, "Si15–Ge20": 3.82, "Si15–Ge23": 4.24}}, {"eV_higher": 1.1, "net_spin_moment_mu_B": 0, "new_bonds_angstrom": {"Si2–O213": 1.61, "Ge12–O213": 1.79}, "broken_bonds_angstrom": {"Si2–Ge12": 3.16}}]}, "charge −1": {"r²SCAN": [{"eV_higher": 0.55, "net_spin_moment_mu_B": 1, "new_bonds_angstrom": {"Si7–O213": 1.64, "Si15–O213": 1.64}, "broken_bonds_angstrom": {"Si2–Si7": 5.13, "Si7–Si15": 2.89}}]}, "charge −2": {"r²SCAN": [{"eV_higher": 0.87, "net_spin_moment_mu_B": 0, "new_bonds_angstrom": {"Si7–O213": 1.7, "Si15–O213": 1.63}, "broken_bonds_angstrom": {"Si2–Si7": 5.28, "Si7–Si15": 2.76}}]}}, "charges_tried_and_not_held_with_the_passivant": {"r²SCAN": {"+2": "a hole lay in the stack's own filled states, wholly or in part"}}, "run_times": ["r²SCAN relaxation in our DFT code, 8 runs (212 atoms): 55 to 650 s each on 16 vCPUs (AMD EPYC, AMD EPYC 9755, Intel Xeon, Intel Xeon 6975P-C).", "search of the defect's forms with the learned potential PET-MAD, 4 runs (212 to 213 atoms): 140 to 269 s each on 16 vCPUs (AMD EPYC, Intel Xeon).", "r²SCAN single point with a search for lower states in our DFT code, 2 runs (212 atoms): 140 to 406 s each on 16 vCPUs (AMD EPYC, Intel Xeon).", "r²SCAN rough single points on the proposed forms in our DFT code, 8 runs (212 to 213 atoms): 34 to 155 s each on 16 vCPUs (AMD EPYC, AMD EPYC 9755, Intel Xeon, Intel Xeon 6975P-C).", "relaxations with a learned potential, and not DFT, 8 runs (212 to 213 atoms): 5 to 19 s each on one shared H100.", "HSE06 relaxation in our DFT code, 2 runs (212 atoms): 303 to 328 s each on 16 vCPUs (AMD EPYC).", "HSE06 single point with a search for lower states in our DFT code (212 atoms): 38 s on one H200.", "HSE06 single point with a search for lower states in our DFT code (212 atoms): 576 s on 32 vCPUs (AMD EPYC).", "HISS single point with a search for lower states in our DFT code (212 atoms): 1,431 s on 32 vCPUs (Intel Xeon).", "HISS single point with a search for lower states in our DFT code, 4 runs (212 to 213 atoms): 55 to 69 s each on one H100.", "TASK single point with a search for lower states in our DFT code, 2 runs (212 atoms): 139 to 253 s each on 16 vCPUs (AMD EPYC, Intel Xeon 6975P-C).", "r²SCAN relaxation in our DFT code, 17 runs (212 to 213 atoms): 11 to 30 s each on one H100.", "r²SCAN single point with a search for lower states in our DFT code, 3 runs (213 atoms): 16 to 23 s each on one H100.", "HSE06 relaxation in our DFT code, 3 runs (213 atoms): 17 to 27 s each on one H100.", "HSE06 single point with a search for lower states in our DFT code, 3 runs (213 atoms): 37 to 42 s each on one H100.", "TASK single point with a search for lower states in our DFT code, 3 runs (213 atoms): 12 to 15 s each on one H100."]}